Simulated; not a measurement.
{"formula": "Sr3Ga3TaSi2O14", "space_group": "P321", "property": "relaxed structure and ground state", "method": {"name": "revPBE+D3", "program": "dft", "in_general": "The crystal is relaxed with density functional theory in a plane-wave PAW code, using revPBE+D3, with spin. That is revPBE, a GGA functional, with the D3(BJ) correction for dispersion forces. DFT starts from a learned potential's guess (PET-MAD or PET-OMat) where that lies near the starting structure, and from the starting structure too where the guess goes far. A few collinear magnetic orders are tried wherever a moment survives, and the relaxation keeps the starting symmetry unless such an order lowers it. All this is at 0 K, for perfectly ordered crystals, without zero-point energy, spin–orbit coupling or a Hubbard U."}, "structure": {"cell": {"a": 8.338, "c": 5.104}, "sites": [["Sr", "3e", 0.4287, 0, 0], ["Ga", "3f", 0.7468, 0, 0.5], ["Ta", "1a", 0, 0, 0], ["Si", "2d", "1/3", "2/3", 0.5364], ["O", "2d", "1/3", "2/3", 0.2212], ["O", "6g", 0.0926, 0.2224, 0.2307], ["O", "6g", 0.1661, 0.6918, 0.673]], "relaxed_in": "revPBE+D3", "starting_structure": "a measured one from the Crystallography Open Database", "before_relaxation": {"space_group": "P321", "cell": {"a": 8.293, "c": 5.078}, "sites": [["Sr", "3e", 0.4292, 0, 0], ["Ga", "3f", 0.7464, 0, 0.5], ["Ta", "1a", 0, 0, 0], ["Si", "2d", "1/3", "2/3", 0.5341], ["O", "2d", "1/3", "2/3", 0.219], ["O", "6g", 0.0945, 0.2208, 0.2307], ["O", "6g", 0.1675, 0.6933, 0.669]]}}, "values": {"volume_Å3_per_atom": 13.36, "density_g_per_cm3": 5.04, "formation_energy_eV_per_atom": -2.647, "band_gap_eV": 4.04, "least_direct_gap_eV": 4.1, "magnetic_order": "none"}, "measured": ["Measured at an unlisted temperature: a = 8.293 Å and c = 5.078 Å (Takeda et al., Materials Research Bulletin 35, 245, 2000; COD 1526739). The relaxed volume is 1.6% larger. In the measured cell, the relaxed fractional coordinates put every atom within 0.03 Å of its measured place."], "notes_on_the_results": {"notes": ["Relaxed Sr₃Ga₃TaSi₂O₁₄: space group P321, 23 atoms in the primitive cell, 13.36 Å³ per atom, 5.04 g/cm³", "Neighbours: Sr has 8 O at 2.50 to 2.93 Å. Ga has 4 O (2 at 1.85 and 2 at 1.88 Å) [GaO₄ tetrahedron, angles 104 to 129°]. Ta has 6 O at 2.00 Å [TaO₆ octahedron, angles 85 to 98°]. Si has 4 O (1 at 1.61 and 3 at 1.66 Å) [SiO₄ tetrahedron, angles 104 to 115°]. O1 has 1 Si at 1.61 Å and 3 Sr at 2.72 Å. O2 has 1 Ga at 1.85 Å, 1 Ta at 2.00 Å (Ga–O–Ta 119°) and 1 Sr at 2.50 Å. O3 has 1 Si at 1.66 Å, 1 Ga at 1.88 Å (Si–O–Ga 127°) and 2 Sr at 2.55 and 2.93 Å. The shortest Ga–Si distance is 3.17 Å, Ga–Ta 3.31 Å, Sr–Si 3.43 Å, Sr–Ta 3.57 Å, Ga–Ga 3.66 Å and Sr–Ga 3.68 Å.", "Formation energy: −2.647 eV per atom, from fcc Sr (space group Fm-3m), α-Ga (space group Cmce), bcc Ta (space group Im-3m), Si (space group Fd-3m) and O₂ molecules.", "Magnetism: no moments survive from a start with parallel spins.", "Band gap (revPBE+D3): 4.04 eV, indirect, from a point near k = (0, 0, 0.33) to Γ. The least direct gap is 4.10 eV, at Γ. Here k is in the reciprocal axes of the conventional cell."]}, "run_times": {"this_calculation": ["revPBE+D3 single point, 2 runs (23 atoms): 19 s (36 k-points, spin-polarised) and 46 s (180 k-points) on 4 vCPUs.", "revPBE+D3 relaxation (23 atoms, 36 k-points, 6 steps): 20 s on 4 vCPUs (AMD EPYC).", "revPBE+D3 single point with band energies (23 atoms, 36 k-points, bands at 58 k-points): 10 s on 16 vCPUs (AMD EPYC).", "revPBE+D3 single point with band energies (23 atoms, 36 k-points, bands at 36 k-points): 23 s on 4 vCPUs (AMD EPYC).", "s-dftd3, D3 dispersion energies at several volumes (23 atoms): 1 s on 4 vCPUs (Intel Xeon).", "Together these used 9.9 vCPU-minutes."]}}